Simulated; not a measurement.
{"formula": "HgInTeI", "space_group": "P3m1", "property": "refractive index and optical absorption", "method": {"name": "r²SCAN+rVV10 by independent particles, moved to HSE06's gap, without excitons, local fields, phonons or spin–orbit coupling", "program": "dft", "known_error": "In our tests on 54 crystals with direct gaps over 1.2 eV, it missed the refractive index measured below the gap by 3% on average, while Abbe numbers were about a quarter too high, and absorption near the edge was often only half the measured."}, "notes": ["Local fields would lower the index and the absorption most for light polarised perpendicular to its layers. In our tests on four layered semiconductors, that index less the one within the layers was 0.2 to 0.6 too high, so a large birefringence may be half the real one, and a small one many times too small or of the wrong sign. If p, d or f levels of Hg, Te and I form a band edge, spin–orbit coupling mixes them, which can shrink the spread between polarisations.", "The onsets share the error of HSE06's gap. In our tests on 150 semiconductors to which it gave 1 to 4 eV, HSE06 missed the measured gap by 0.3 eV on average, and was up to about 1 eV too narrow in ionic ones.", "The remaining notes are on the crystal's structure and ground state.", "Without spin–orbit coupling, a narrow gap in r²SCAN+rVV10 of a compound of Sb, Te, Hg or Tl can be too wide as well as too narrow.", "With spin–orbit coupling a gap in r²SCAN+rVV10 is usually too narrow, so it needn't be nearer the real one than the gap without."], "caution": "Some of these results are doubtful; see the notes after them.", "values": {"refractive_index_at_long_wavelengths": 2.78, "electronic_permittivity": 7.72, "refractive_index_at_589_nm": 3.24, "refractive_index_at_589_nm_by_polarisation": {"across c": 3.09, "along c": 3.53}, "birefringence_at_long_wavelengths": 0.245, "birefringence_at_589_nm": 0.444, "abbe_number": null, "onset_of_direct_absorption_at_1_per_μm_eV": 1.59, "onset_above_band_gap_eV": 0.13, "onset_of_direct_absorption_at_10_per_μm_eV": 2.5, "direct_absorption_at_589_nm_per_μm": 2.3, "efficiency_of_an_ideal_solar_cell_0.5_μm_thick_by_direct_absorption_percent": 26.5}, "structure": {"cell": {"a": 4.311, "c": 9.062}, "sites": [["Hg", "1a", 0, 0, 0], ["In", "1a", 0, 0, 0.2934], ["Te", "1b", "1/3", "2/3", 0.4434], ["I", "1c", "2/3", "1/3", 0.8116]], "relaxed_in": "r²SCAN+rVV10", "starting_structure": "a calculated one from the Alexandria database"}, "ground_state": {"method": "r²SCAN+rVV10", "program": "dft", "energy_above_hull_meV_per_atom": 23, "magnetic_order": "none"}, "notes_on_the_results": {"notes": ["Every transition is moved up by 0.32 eV, which makes the least direct gap 1.46 eV, as in HSE06. That is also its band gap.", "The transition across r²SCAN+rVV10's least direct gap, at A, is allowed: its Kane energy 2|p|²/m is 2.88 eV, as a mean over polarisations (0.00 across c and 8.6 along c).", "Some polarisation reaches 1 per μm at 1.48 eV, and at 2.22 eV all of them do, a spread of 0.73 eV. By axis, it is first reached at 2.22 eV across c and 1.48 eV along c.", "Up to 8 eV, the mean ε₂, smoothed by 0.1 eV, has peaks of 11 at 3.4 eV, 13 at 4.2 eV, 11 at 4.9 eV and 8.7 at 5.9 eV.", "Light of 589 nm lies above the direct gap, so the index there is the real part of a complex one, which we haven't tested and which can change fast with the wavelength. The mean index rises by 0.7095 from 656 to 486 nm, for an Abbe number of 3.2, which doesn't count, since the crystal absorbs at or near those wavelengths.", "Sunlight (AM1.5G) offers 30.3 mA/cm² above the band gap of 1.46 eV, of which a film 500 nm thick on a mirror, with no reflection at its front, absorbs 24.8. With only the radiative loss of a perfect absorber with that gap, a film's efficiency would be 26.5%.", "Spin–orbit coupling, which is left out, narrows the least direct gap by 0.16 eV, and may move the onsets by as much. The absorption at 589 nm could then be much stronger."]}, "run_times": {"this_property": ["HSE06 single point with band energies (4 atoms, 144 k-points, bands at 4 k-points): 56 s on 16 vCPUs (Intel Xeon).", "r²SCAN+rVV10 single point with independent-particle optics (4 atoms, 144 k-points, 59 bands, k·p interpolation between the k-points): 36 s on 4 vCPUs (Intel Xeon).", "r²SCAN+rVV10 single point with independent-particle optics (4 atoms, 144 k-points, 1 k-point for the optics, 8 empty bands): 13 s on 4 vCPUs (Intel Xeon).", "Together these used 18 vCPU-minutes."]}}